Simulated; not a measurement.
{"material": "A free film of polar orthorhombic (Pca2₁) Hf0.5Zr0.5O2 with (110) faces, 5 layers of cations thick, at its crystal's own lattice, bare", "series": ["A free film of polar orthorhombic (Pca2₁) Hf0.5Zr0.5O2 with (110) faces, at its crystal's own lattice, bare. What changes is the thickness.", "A free film of a compound in the phase polar orthorhombic (Pca2₁) with (110) faces, 5 layers of cations thick, at its crystal's own lattice, bare. What changes is the compound.", "A free film of Hf0.5Zr0.5O2 with faces that come from the fluorite cube's {110}, 5 layers of cations thick, at its crystal's own lattice, bare. What changes is the phase and its face."], "method": "Plane-wave PAW DFT in VASP 6.6.1, with static nuclei and a 600 eV cutoff, on a neutral periodic film of Zr5Hf5O20 with 14 Å of vacuum and a dipole correction. It was cut from the crystal's r²SCAN+rVV10 structure (indexed on a cell of 5.249, 5.038 and 5.061 Å at 90.0°, 90.0° and 90.0°), with a face of 5.061 × 7.274 Å at 90.0°. Hf and Zr fill alternate planes, which cross the film. Energies are on a 2×1 k-mesh that is shifted off Γ. Levels are on a 2×2 one with Γ, which can miss a band's edge, and so are HSE06's energies, as differences from r²SCAN+rVV10's. One-shot HSE06 is HSE06's energy and levels on r²SCAN+rVV10's orbitals, without self-consistency. There is no vibrational energy, substrate or electrode. The learned potential PET-MAD, with an electrostatic term of ours, relaxed 474 arrangements of a face on 1 cut between the layers of cations, with the inside held, and then 20 whole films. It also relaxed 3 starts made from the forms that like films take at another thickness or strain, in a smaller cell or in a like compound, or from its own with Hf and Zr exchanged. With steps from PET-MAD, r²SCAN+rVV10 relaxed 2 structures, and this is the lowest that keeps the phase. The others ended +0.08 eV from it. No larger cell was searched, and no other phase unless this film or a like one fell into it. Every atom was free, with no symmetry. The other functionals' values are single points on that structure and on its crystal's. By our own marks, a film keeps its phase if at most a twentieth of its middle layers' bonds break, as few are new, and as vectors they lie within 0.35 Å of the crystal's on average. A bond that moves by over 1.2 Å counts as broken.", "known_errors": ["r²SCAN+rVV10's bare surface energies, as means over Wulff shapes, against 17 measured on oxides, nearly all by calorimetry on powders: 28% off on average (our mark is 25%), and 7 are too large in size; the changes between them are 79% off (mark 50%), and 37 of 49 go the right way. This missed our marks. The measurements disagree too: monoclinic ZrO2 has 3.45 J/m² by its heat of solution (Radha et al., 2009), and 1.93 by that of adsorbing water (Drazin and Castro, 2015).", "r²SCAN+rVV10's shifts of the outer atoms, against 18 from diffraction on TiO2, Al2O3, MgO and ZnO: 64% off on average (our mark is 40%), and 12 are too large in size; 16 of 18 have the right sign. This missed our marks.", "The crystals' ionisation energies in HSE06, one-shot or self-consistent, against 9 from photoemission on oxides and GaN: 7% off on average (our mark is 10%), and 3 are too large in size; the changes between them are 71% off (mark 50%), and 24 of 27 go the right way. This missed our marks.", "A search with twice the effort, from another seed, found a lower form, by over 0.02 J/m², in 0 of 40 bare films that keep their phase. The largest gain was 0.00 J/m², or 0% of their mean surface energy.", "The records give the forms so found, but a film with no such start may have missed as much.", "In PBEsol, Quantum ESPRESSO's energies for each area differ from VASP's by 1.1% on average, in 82 of our bare films.", "On average over the 306 of our bare Hf0.5Zr0.5O2 films that had both, one-shot HSE06 differs from self-consistent HSE06 by 0.2% in the energy for each area, +0.05 eV (+0.6%) in the ionisation energy and +0.13 eV (+2.4%) in the gap."], "thickness_at_the_crystal's_density_nm": 0.91, "r²SCAN+rVV10_phase": "Of the 39 bonds that its middle has as cut, it has broken 0, and it has made 0 new. As vectors they lie 0.11 Å from the crystal's. The coordination there is 6.8. So it keeps its phase.", "energies": {"about": "The film's energy over that of its crystal, for the area of its two faces, so it's their mean.", "surface_energy_J_per_m2": {"r²SCAN+rVV10": 2.078, "r²SCAN": 1.832, "PBEsol": 1.715, "LDA": 1.944, "one-shot HSE06": 1.693, "HSE06": 1.689, "spread_as_percent_of_the_main_value": 19}, "the_compound's_usual_phase": "monoclinic (P2₁/c)", "the_film's_energy_over_that_phase's_crystal_meV_per_cation": {"r²SCAN+rVV10": 994.2, "r²SCAN": 897.2, "PBEsol": 843.8, "LDA": 937.4, "one-shot HSE06": 844.7, "HSE06": 843.2}, "its_own_crystal's_part_of_that_meV_per_cation": {"r²SCAN+rVV10": 39.3, "r²SCAN": 55.3, "PBEsol": 55.8, "LDA": 43.9, "one-shot HSE06": 66.7, "HSE06": 67.1}}, "r²SCAN+rVV10_stress": {"about": "The film's stress beyond its crystal's, as the mean of its two faces. It's positive where a face would shrink, and x is along the cell's first axis.", "surface_stress_N_per_m": {"xx": -2.03, "yy": 2.38, "xy": 0.3}}, "r²SCAN+rVV10_polarisation": {"cations'_mean_shift_against_the_anions_along_x_y_and_the_normal_A": {"in_the_crystal": [-0.289, 0.0, 0.0], "in_the_film's_middle": [-0.264, -0.004, 0.016]}, "about_that_shift": "The film's is the crystal's, plus the mean change in each middle cation's offset from the centre of the 8 anions that are its nearest in the unstrained crystal. ", "that_shift_in_the_middle_along_the_crystal's_as_percent_of_it": 91}, "levels_eV": {"the_top's_vacuum_over_the_bottom's": {"r²SCAN+rVV10": 0.27, "r²SCAN": 0.28, "PBEsol": 0.26, "LDA": 0.26, "HSE06": 0.28}, "about_the_edges": "Against the vacuum beside each face. The film's own edges are its last filled and first empty levels, wherever in the film they lie. The crystal's edges are those of the bulk, placed by the mean potential at the middle layers' cations, so they leave out surface states and confinement.", "the_film's_own_edges": {"r²SCAN+rVV10": {"top": {"ionisation_energy": 5.79, "electron_affinity": 2.1}, "bottom": {"ionisation_energy": 5.52, "electron_affinity": 1.84}, "gap": 3.69}, "one-shot HSE06": {"top": {"ionisation_energy": 6.55, "electron_affinity": 1.65}, "bottom": {"ionisation_energy": 6.29, "electron_affinity": 1.39}, "gap": 4.9}, "HSE06": {"top": {"ionisation_energy": 6.48, "electron_affinity": 1.72}, "bottom": {"ionisation_energy": 6.2, "electron_affinity": 1.43}, "gap": 4.77}}, "the_crystal's_edges": {"r²SCAN+rVV10": {"top": {"ionisation_energy": 6.43, "electron_affinity": 1.84}, "bottom": {"ionisation_energy": 6.16, "electron_affinity": 1.58}, "gap": 4.58}, "one-shot HSE06": {"top": {"ionisation_energy": 7.18, "electron_affinity": 1.35}, "bottom": {"ionisation_energy": 6.91, "electron_affinity": 1.08}, "gap": 5.83}, "HSE06": {"top": {"ionisation_energy": 7.12, "electron_affinity": 1.4}, "bottom": {"ionisation_energy": 6.84, "electron_affinity": 1.11}, "gap": 5.73}}}, "r²SCAN+rVV10_structure": {"about": "Coordinations are Hoppe's effective ones, with their weighted bond lengths. An anion's charge is Bader's, with its hydrogens'. A face's anions are those down to 1.2 Å under its outer layer of cations.", "space_group_within_0.05_A": "P1", "its_cut_leaves_two_like_faces": false, "the_crystal": {"coordination": 6.8, "bond_A": 2.139, "bader_charge_e": 2.67, "anions": ["4 O on 3 cations at 2.11 Å, -1.33 e", "4 O on 4 cations at 2.18 Å, -1.34 e"]}, "layers_of_cations_from_the_top": {"coordination": [4.3, 6.6, 6.8, 6.6, 5.3], "bond_A": [2.016, 2.135, 2.135, 2.132, 2.069], "bader_charge_e": [2.57, 2.65, 2.67, 2.66, 2.59]}, "spacings_between_them_A": [1.892, 1.588, 2.181, 1.323], "their_changes_from_the_crystal's_percent": [-8.1, 0.8, 5.9, -16.1], "each_face's_anions_and_any_foreign_ones_inside": {"top": ["3 O on 2 cations at 1.99 Å, -1.26 e", "1 O on 3 cations at 2.14 Å, -1.34 e"], "bottom": ["1 O on 2 cations at 2.01 Å, -1.26 e", "4 O on 3 cations at 2.11 Å, -1.31 e"]}, "cell_A": [[5.061, 0.0, 0.0], [0.0, 7.274, 0.0], [0.0, 0.0, 22.3]], "fractional_positions": {"O": "0.1909 0.2963 0.6869; 0.9425 0.7272 0.6476; 0.4410 0.7829 0.6416; 0.6397 0.1543 0.6355; 0.4925 0.4782 0.5757; 0.1169 0.0979 0.5739; 0.9913 0.4638 0.5679; 0.6118 0.9685 0.5333; 0.1063 0.7608 0.5186; 0.4905 0.2620 0.4787; 0.5963 0.6402 0.4759; 0.9950 0.2428 0.4736; 0.0913 0.5598 0.4123; 0.4862 0.9588 0.4118; 0.9903 0.9471 0.4072; 0.5950 0.4506 0.3723; 0.0754 0.2391 0.3371; 0.4855 0.7375 0.3220; 0.5637 0.1199 0.3139; 0.0029 0.7240 0.3131", "Hf": "0.2980 0.0532 0.6494; 0.7445 0.2370 0.5532; 0.2494 0.4919 0.4935; 0.7394 0.7180 0.3931; 0.2540 0.9638 0.3347", "Zr": "0.2178 0.5375 0.6435; 0.7323 0.7242 0.5700; 0.2402 0.0062 0.4872; 0.7363 0.1958 0.3920; 0.2368 0.5052 0.3318"}}, "run_times": ["a crystal's r²SCAN+rVV10 relaxation in VASP, with steps from PET-MAD, 2 runs (12 atoms): 219 to 255 s each on 16 vCPUs (AMD EPYC).", "a search of the faces with the learned potential PET-MAD, 2 runs (30 atoms): 191 to 403 s each on 16 vCPUs (AMD EPYC, Intel Xeon).", "a film's r²SCAN+rVV10 relaxation in VASP, with steps from PET-MAD, 2 runs (30 atoms): 287 to 353 s each on 16 vCPUs (AMD EPYC).", "relaxations with the learned potential PET-MAD, 2 runs (30 atoms): 26 to 43 s each on 8 vCPUs (AMD EPYC).", "a film's single points in VASP, in r²SCAN+rVV10, r²SCAN, PBEsol and the LDA, with Bader's charges by critic2 (30 atoms): 338 s on 16 vCPUs (AMD EPYC).", "a film's one-shot HSE06 single point in VASP, after one in r²SCAN+rVV10 (30 atoms): 256 s on 16 vCPUs (AMD EPYC).", "a film's HSE06 single point in VASP, after one in r²SCAN+rVV10 (30 atoms): 2,006 s on 16 vCPUs (AMD EPYC).", "a crystal's single points in VASP, in r²SCAN+rVV10, r²SCAN, PBEsol and the LDA, with Bader's charges by critic2 (12 atoms): 133 s on 8 vCPUs (AMD EPYC).", "a crystal's one-shot HSE06 single point in VASP, after one in r²SCAN+rVV10, 3 runs (12 atoms): 177 to 210 s each on 8 vCPUs (AMD EPYC).", "a crystal's HSE06 single point in VASP, after one in r²SCAN+rVV10, 3 runs (12 atoms): 884 to 1,308 s each on 32 vCPUs (AMD EPYC).", "a crystal's single points in VASP, in r²SCAN+rVV10, r²SCAN, PBEsol and the LDA, with Bader's charges by critic2, 2 runs (12 atoms): 215 to 322 s each on 16 vCPUs (AMD EPYC)."]}